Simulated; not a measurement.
{"material": "amorphous Si₆₅P₂₇Mg₈ oxide", "family": "silicate glasses and oxynitrides", "design": {"base": "Si", "second": "P", "second_percent": 27, "third": "Mg", "third_percent": 8, "fourth": null, "fourth_percent": 0, "nitrogen": 0}, "nominal_atomic_percent": {"Mg": 2.62, "O": 67.27, "P": 8.84, "Si": 21.28}, "method": "One cell of this glass, which learned potentials quenched from the melt and DFT then relaxed. One cell's values scatter about the glass's. Springs kept the hot anions from pairing. So fast a quench leaves more disorder than a real glass has, and the composition may really crystallise or unmix. VASP then calculated the cells in r²SCAN+rVV10 at one k-point, without spin. A cell counts as relaxed if no force is over 0.15 eV/Å. A learned potential proposes how the ions follow a strain or a field, and directions in which it slides are pinned. That can leave one cell's modulus a fifth too high. The moduli are Voigt's averages, an upper bound. Neighbours are counted within 1.32 times the cation's usual distance to its three nearest anions, and their means are over the cations. The mean bond length averages each kind of bond's median. The formation energy is from the elements' crystals and molecules, whose runs had their own cutoff and k-meshes, with no correction. The electrons' responses are plain r²SCAN's. The spectrum is of independent electrons on a finer mesh, with the empty bands raised by HSE06's shift. Tauc's line is fitted where α is 30,000 to 200,000 per cm, and no gap is given where it ends well below the cells' lowest transitions. The index is at 633 nm, from ε∞ in a finite field, with that spectrum's dispersion.", "check_against_measurements": {"summary": "Against measurements on dense films and bulk glasses of oxides and oxynitrides, this method's mean error, and its root-mean-square error in a change, were: density 1% low and 5% (45 cases); Young's modulus 18% low and 21% (29 cases); index 1% high and 3% (34 cases); dielectric constant κ 3% low and 37% (76 cases); Tauc gap 13% low and 23% (31 cases, and 1 with no value). Over amorphous materials of all sorts, they were 1% high and 2% for 50 bond lengths, and 1% high and 13% for 53 coordination numbers. No formation energy or thermal conductivity was compared.", "properties": {"density": {"bar": "met", "least_change_taken_as_resolved": "12%"}, "Young's modulus": {"bar": "missed, with an error in a change of 21% (23% among films), against a bar of 11% and 64% for predicting no change", "least_change_taken_as_resolved": "26%"}, "refractive index": {"bar": "missed, with an error in a change of 4.1% among films, against a bar of 3.5% and 19% for predicting no change", "least_change_taken_as_resolved": "7%"}, "dielectric constant κ": {"bar": "missed, with an error in a change of 37% (45% among films), against a bar of 15% and 90% for predicting no change", "least_change_taken_as_resolved": "57%"}, "Tauc gap": {"bar": "missed, with an error in a change of 23%, against a bar of 9% and 39% for predicting no change", "least_change_taken_as_resolved": "26%"}, "mean bond length": {"bar": "missed, with an error in a change of 2.7% among films, against a bar of 2% and 22% for predicting no change", "least_change_taken_as_resolved": "4%"}, "mean coordination number": {"bar": "missed, with an error in a change of 13% (15% among films), against a bar of 10% and 69% for predicting no change", "least_change_taken_as_resolved": "17%"}}}, "atoms_in_the_cell": {"Mg": 2, "O": 69, "P": 10, "Si": 21}, "density_g_per_cm3": 2.568, "youngs_modulus_gpa": 81.59, "mean_coordination": 4.121, "mean_bond_length_angstrom": 1.629, "formation_energy_ev_per_atom": -2.735, "bulk_modulus_gpa": 54.338, "shear_modulus_gpa": 32.643, "failures": [], "structure_from_the_learned_potential": {"cubic_cell_side_angstrom": 10.991, "positions_angstrom": {"Mg": [[5.541, 2.124, 0.193], [2.182, 3.487, 0.166]], "O": [[6.423, 3.624, 1.124], [10.581, 5.549, 9.771], [9.781, 6.532, 7.097], [10.015, 10.58, 3.623], [5.354, 9.429, 3.914], [0.348, 6.883, 0.556], [3.421, 8.129, 10.474], [2.985, 10.647, 10.864], [7.635, 4.984, 2.829], [9.404, 3.859, 7.905], [7.373, 1.329, 10.78], [6.181, 1.521, 4.852], [1.327, 1.159, 4.842], [1.228, 7.321, 9.25], [5.127, 0.618, 2.013], [3.603, 2.446, 1.162], [5.346, 5.928, 6.664], [6.08, 6.049, 10.027], [3.65, 7.226, 8.06], [10.695, 8.151, 2.752], [0.935, 2.657, 9.859], [4.336, 9.195, 1.735], [1.866, 8.758, 1.482], [9.793, 1.328, 10.078], [3.841, 7.819, 5.437], [4.966, 2.44, 9.29], [7.104, 10.745, 3.097], [4.528, 2.221, 6.752], [10.831, 1.64, 7.857], [1.591, 6.31, 2.779], [6.464, 9.158, 9.223], [3.232, 3.854, 8.27], [3.447, 10.526, 5.246], [4.461, 10.703, 8.87], [2.376, 9.481, 8.411], [10.48, 2.896, 5.587], [7.763, 10.74, 5.487], [7.515, 7.548, 2.703], [8.737, 6.359, 4.626], [3.92, 2.161, 3.92], [0.655, 4.935, 7.712], [8.42, 1.591, 3.837], [1.291, 9.576, 4.283], [2.835, 1.387, 8.424], [0.327, 6.132, 5.044], [7.394, 4.473, 6.13], [8.151, 5.393, 0.394], [9.132, 10.315, 7.573], [7.999, 7.655, 10.618], [0.996, 0.162, 9.495], [8.469, 1.711, 6.792], [10.678, 2.117, 2.825], [8.373, 5.826, 8.924], [2.795, 5.541, 6.284], [1.455, 3.882, 4.035], [10.088, 8.473, 5.275], [9.205, 0.549, 1.364], [8.906, 3.359, 1.466], [10.295, 4.829, 3.077], [5.176, 4.063, 5.009], [5.392, 9.42, 6.677], [8.605, 10.147, 10.428], [6.613, 9.592, 0.985], [1.967, 3.068, 6.357], [6.315, 6.167, 4.471], [2.102, 5.337, 10.462], [6.758, 0.302, 7.728], [2.61, 0.351, 2.768], [0.658, 3.856, 1.151]], "P": [[7.693, 4.323, 1.394], [0.89, 6.179, 10.272], [3.935, 2.457, 8.217], [0.245, 1.46, 9.346], [8.13, 0.21, 7.017], [7.613, 6.4, 3.582], [7.522, 6.234, 10.105], [8.666, 0.618, 10.902], [7.297, 0.633, 4.295], [6.173, 5.098, 5.66]], "Si": [[2.791, 10.857, 9.218], [7.298, 9.116, 10.611], [10.457, 3.57, 2.065], [9.971, 5.354, 8.231], [10.748, 9.19, 3.991], [4.873, 2.48, 5.165], [0.946, 7.533, 1.915], [9.809, 2.616, 7.025], [9.988, 6.88, 5.566], [9.617, 0.933, 2.883], [2.19, 10.909, 4.286], [2.054, 4.432, 7.208], [3.767, 1.445, 2.408], [3.88, 6.683, 6.581], [1.037, 2.717, 5.102], [5.699, 10.077, 8.135], [2.693, 8.04, 9.043], [4.53, 9.293, 5.284], [3.183, 9.23, 0.657], [0.724, 5.305, 3.72], [5.653, 9.994, 2.317]]}}, "structure_relaxed_by_dft": {"cubic_cell_side_angstrom": 10.989, "positions_angstrom": {"Mg": [[5.555, 2.149, 0.162], [2.191, 3.483, 0.153]], "O": [[6.436, 3.612, 1.152], [10.574, 5.547, 9.78], [9.771, 6.537, 7.107], [10.006, 10.583, 3.614], [5.352, 9.418, 3.912], [0.361, 6.851, 0.576], [3.419, 8.133, 10.465], [2.983, 10.654, 10.86], [7.647, 5.001, 2.831], [9.401, 3.851, 7.917], [7.378, 1.34, 10.753], [6.156, 1.476, 4.851], [1.325, 1.158, 4.828], [1.214, 7.325, 9.272], [5.139, 0.616, 2.018], [3.618, 2.438, 1.129], [5.331, 5.913, 6.657], [6.071, 6.06, 10.021], [3.618, 7.207, 8.049], [10.684, 8.149, 2.748], [0.94, 2.654, 9.849], [4.343, 9.19, 1.725], [1.861, 8.762, 1.474], [9.805, 1.314, 10.08], [3.837, 7.806, 5.43], [4.99, 2.449, 9.255], [7.106, 10.722, 3.106], [4.51, 2.218, 6.734], [10.818, 1.634, 7.858], [1.612, 6.328, 2.799], [6.464, 9.165, 9.225], [3.234, 3.85, 8.258], [3.446, 10.523, 5.24], [4.457, 10.71, 8.859], [2.372, 9.481, 8.403], [10.462, 2.888, 5.58], [7.768, 10.735, 5.487], [7.523, 7.563, 2.735], [8.749, 6.346, 4.631], [3.917, 2.173, 3.897], [0.649, 4.94, 7.719], [8.396, 1.591, 3.837], [1.287, 9.573, 4.271], [2.842, 1.397, 8.428], [0.332, 6.143, 5.052], [7.4, 4.489, 6.167], [8.124, 5.403, 0.402], [9.122, 10.306, 7.572], [7.997, 7.65, 10.605], [1.0, 0.168, 9.483], [8.461, 1.699, 6.793], [10.664, 2.131, 2.843], [8.365, 5.818, 8.937], [2.787, 5.517, 6.265], [1.455, 3.886, 4.048], [10.075, 8.479, 5.275], [9.183, 0.576, 1.362], [8.914, 3.381, 1.467], [10.31, 4.851, 3.068], [5.216, 4.047, 5.0], [5.386, 9.403, 6.675], [8.606, 10.152, 10.432], [6.624, 9.587, 0.989], [1.94, 3.051, 6.37], [6.335, 6.165, 4.49], [2.097, 5.329, 10.444], [6.752, 0.294, 7.714], [2.616, 0.349, 2.755], [0.673, 3.839, 1.151]], "P": [[7.695, 4.33, 1.408], [0.887, 6.171, 10.278], [3.943, 2.46, 8.204], [0.245, 1.461, 9.34], [8.124, 0.201, 7.013], [7.623, 6.405, 3.597], [7.512, 6.233, 10.108], [8.664, 0.627, 10.896], [7.289, 0.618, 4.294], [6.181, 5.092, 5.67]], "Si": [[2.784, 10.861, 9.212], [7.304, 9.114, 10.612], [10.464, 3.579, 2.067], [9.954, 5.354, 8.241], [10.737, 9.192, 3.988], [4.87, 2.47, 5.149], [0.95, 7.536, 1.922], [9.797, 2.613, 7.024], [9.988, 6.886, 5.576], [9.604, 0.943, 2.881], [2.19, 10.905, 4.274], [2.041, 4.423, 7.21], [3.772, 1.446, 2.388], [3.863, 6.666, 6.57], [1.026, 2.71, 5.099], [5.692, 10.071, 8.13], [2.68, 8.038, 9.038], [4.526, 9.283, 5.279], [3.183, 9.234, 0.654], [0.739, 5.315, 3.729], [5.659, 9.988, 2.318]]}}, "run_times": ["melt and quench on the learned potential PET-MAD-S 1.6 (with VASP's single points, to correct its pressure), 6 runs (97 to 102 atoms): 6,211 to 7,775 s each on 4 vCPUs (AMD EPYC, Intel Xeon).", "r²SCAN+rVV10 relaxation in VASP, 6 runs (97 to 102 atoms): 186 to 697 s each on 16 vCPUs (AMD EPYC, Intel Xeon).", "r²SCAN response to a field in VASP, 4 runs (97 to 102 atoms): 1,165 to 2,266 s each on 16 vCPUs (AMD EPYC).", "r²SCAN response to a field in VASP (again, by damped steps, as the Born charges had missed their sum rule), 4 runs (97 to 102 atoms): 2,013 to 3,456 s each on 16 vCPUs (AMD EPYC).", "r²SCAN+rVV10 force constants in VASP, 4 runs (97 to 102 atoms): 545 to 1,335 s each on 16 vCPUs (AMD EPYC).", "r²SCAN+rVV10 elastic constants in VASP, 6 runs (97 to 102 atoms): 609 to 1,405 s each on 16 vCPUs (AMD EPYC, Intel Xeon).", "HSE06 levels in VASP, 4 runs (97 to 102 atoms): 115 to 172 s each on 16 vCPUs (AMD EPYC, Intel Xeon).", "r²SCAN optical spectrum in VASP, 4 runs (97 to 102 atoms): 496 to 571 s each on 16 vCPUs (AMD EPYC, Intel Xeon)."]}